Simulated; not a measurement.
{"formula": "LaCo3Si7", "space_group": "R-3c", "property": "optical response and colour of a metal", "method": {"name": "r²SCAN", "program": "dft", "known_error": "In our tests on 21 metals, its reflectance near 633 nm missed the measured one by 4 percentage points in the median, but by 19 to 28 in copper, TiN and AuAl₂, and in an earlier test by 38 in VN."}, "notes": ["The spectrum is that of independent particles, without local fields or spin–orbit coupling. The free electrons' damping isn't calculated, but taken as 0.1 eV. The transitions between bands are smeared by 0.1 eV, and their lifetimes, which would smooth peaks and dips, are left out.", "A reflectance is a flat surface's at normal incidence, and the colour is that of its mirror reflection in daylight. They and ε are means over polarisations. The film is free-standing and has that mean ε, and the sunlight is AM1.5G. The sphere is far smaller than the wavelength, and a value for a range is a mean over photon energy.", "r²SCAN misplaces the f levels of La, so the transitions from or to them are unreliable.", "The lowest plasmon is taken as the first energy at which ε₁ rises through zero with an ε₂ under 2, or under 5 if that zero is sharp. The strongest peak of energy loss can lie far higher. Over 8 eV ε₁ often grazes zero, so the plasmon can be many eV wide, and another zero could have counted. Its energy hasn't been tested against measurement.", "The remaining notes are on the crystal's structure and ground state.", "r²SCAN puts the magnetic metals Cr, Fe and Co too low in energy beside many of their compounds, so one that has been made can seem unstable, most of all where that element is among its competing phases."], "structure": {"cell": {"a": 7.424, "c": 19.242}, "sites": [["La", "6b", 0, 0, 0], ["Co", "18e", 0.3165, 0, 0.25], ["Si", "6a", 0, 0, 0.25], ["Si", "36f", 0.0095, 0.2052, 0.138]], "relaxed_in": "r²SCAN", "starting_structure": "a guess, made by putting other elements into a known structure and scaling its cell"}, "values": {"unscreened_plasma_energy_of_free_electrons_eV": 1.76, "least_unscreened_plasma_energy_over_polarisations_eV": 1.44, "polarisation_of_plasmon_and_onset": "across c", "lowest_plasmon_eV": 17.69, "interband_onset_eV": null, "reflectance_percent": {"450 nm": 50, "550 nm": 50, "633 nm": 51, "650 nm": 51}, "permittivity_at_633_nm": {"ε1": 17, "ε2": 22}, "interband_ε2": {"0.5 eV": 16, "0.75 eV": 21, "1 eV": 22, "1.25 eV": 24, "1.5 eV": 21, "2 eV": 22, "3 eV": 23, "5 eV": 18}, "colour_CIELAB": {"L*": 76, "a*": 0, "b*": 0, "C*": 0}, "sunlight_absorbed_by_an_opaque_piece_percent": 49, "daylight_through_a_10_nm_film_percent": 19, "width_of_hyperbolic_range_eV": 0.0, "absorption_of_a_small_sphere_in_water_um2_per_um3": {"400 to 700 nm": 7.4, "700 to 1350 nm": 2.9}, "mean_interband_ε2_from_800_to_2500_nm": 21}, "ground_state": {"method": "r²SCAN", "program": "dft", "energy_above_hull_meV_per_atom": 133, "magnetic_order": "none"}, "notes_on_the_results": {"notes": ["The free electrons' plasma energy is 1.76 eV (1.9 across c and 1.4 along c). The plasmon is given for light polarised across c, where the crystal conducts best. That polarisation's ε₁ first rises through zero at 0.25 eV, but with an ε₂ of 30 that is too damped to count as a plasmon. The lowest zero that is sharp, or has little loss, is the plasmon at 17.69 eV.", "Up to 8 eV, the mean ε₂ of the transitions between bands has a local peak of 25 at 1.2 eV. For light polarised across c, the ε₂ of the transitions between bands is already over 1 at 0.3 eV, the lowest energy that is looked at, so no onset is given. A clear window, in which it stays under 1 just above the plasmon, is looked for only where the plasmon lies under 5 eV.", "The absorption of a small sphere of it in water has no strong, clear peak between 0.5 and 5 eV, but rises to 29 μm² per μm³ by 5 eV. The sphere's plasmon needs ε₁ near −3.5 and a small ε₂.", "From 4.30 eV to 4.46 eV, ε₁ is negative for one polarisation and positive for another. But to count as hyperbolic it has to be larger in size than ε₂ in both, and no such range is 0.05 eV wide. Within that stretch it comes nearest at 4.40 eV, where ε is −0.93 + 23i across c and 0.90 + 21i along c."]}, "run_times": {"this_property": ["r²SCAN single point with independent-particle optics (22 atoms, 6×6×6 k-mesh, 240 bands, k·p interpolation between the k-points): 71 s on 16 vCPUs (Intel Xeon)."]}}